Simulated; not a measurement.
{"formula": "LaCuO2", "space_group": "R-3m", "property": "Bader charges", "method": {"name": "r²SCAN, with Bader's analysis of the density", "program": "our DFT code", "known_error": "In our tests on over 100 crystals, our DFT code's and VASP's mean charges of an element differed by 0.01 e in the median, and by about 0.3 e at most, in perchlorates, where our DFT code's match a calculation with all the electrons."}, "notes": ["A Bader charge is not an oxidation state: in a salt it's usually smaller, and in an alloy it also counts how the atoms share the space.", "Our own script averages the atoms' charges, and gives any maximum of the density on a bond between two like atoms of a non-metal or metalloid to those atoms.", "The remaining notes are on the crystal's structure and ground state.", "r²SCAN binds monovalent Cu in oxides too weakly against divalent Cu and the metal, by about 0.1 eV for each Cu atom in our test against measurement. So it makes Cu₂O unstable against CuO and Cu, though the real one is stable.", "r²SCAN puts Cu's and Ag's filled d levels too high, so such a compound's gap is typically 0.8 to 1.5 eV too narrow, and can close."], "values": {"mean_charges_e": {"La": 2.14, "Cu": 0.51, "O": -1.33}, "mean_basin_volumes_Å3": {"La": 19.6, "Cu": 22.4, "O": 15.2}}, "structure": {"cell": {"a": 3.852, "c": 16.89}, "sites": [["La", "3a", 0, 0, 0], ["Cu", "3b", 0, 0, 0.5], ["O", "6c", 0, 0, 0.3937]], "relaxed_in": "r²SCAN", "starting_structure": "a measured one from the Crystallography Open Database"}, "ground_state": {"method": "r²SCAN", "program": "our DFT code", "energy_above_hull_meV_per_atom": 19, "magnetic_order": "none"}, "run_times": {"this_property": ["Our DFT code, r²SCAN single point with Bader charges (4 atoms, 675 k-points): 7 s on 4 vCPUs (AMD EPYC)."]}}